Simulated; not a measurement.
{"formula": "Na3Np3ZrS8", "space_group": "R-3m", "property": "Bader charges", "method": {"name": "r²SCAN, with Bader's analysis of the density", "program": "our DFT code", "known_error": "In our tests on over 100 crystals, our DFT code's and VASP's mean charges of an element differed by 0.01 e in the median, and by about 0.3 e at most, in perchlorates, where our DFT code's match a calculation with all the electrons."}, "notes": ["A Bader charge is not an oxidation state: in a salt it's usually smaller, and in an alloy it also counts how the atoms share the space.", "Our own script averages the atoms' charges, and gives any maximum of the density on a bond between two like atoms of a non-metal or metalloid to those atoms.", "The values leave out spin–orbit coupling.", "The remaining notes are on the crystal's structure and ground state.", "A partly filled 5f shell has several states in r²SCAN, and a calculation can end in one that is up to 0.1 eV per atom above the lowest, with another gap and another ranking of the magnetic orders.", "The ground state's moments on neptunium are the spins alone, without the orbital moments that spin–orbit coupling brings. The real moments on neptunium, and their order, may be quite different, or they may vanish.", "r²SCAN puts the filled 5f levels of neptunium too high and the empty ones too low, so the real gap may be much wider than r²SCAN's.", "With spin–orbit coupling a gap in r²SCAN is usually too narrow, so it needn't be nearer the real one than the gap without.", "r²SCAN can choose the wrong magnetic order, or give one to a crystal that really has none."], "caution": "The crystal's structure or ground state is in some doubt; see the notes after the results.", "values": {"mean_charges_e": {"Na": 0.87, "Np": 1.88, "Zr": 2.19, "S": -1.31}, "mean_basin_volumes_Å3": {"Na": 9.5, "Np": 21.1, "Zr": 12.8, "S": 33.0}}, "structure": {"cell": {"a": 8.058, "c": 19.859}, "sites": [["Na", "9d", 0.5, 0, 0.5], ["Np", "9e", 0.5, 0, 0], ["Zr", "3a", 0, 0, 0], ["S", "6c", 0, 0, 0.2556], ["S", "18h", 0.155, 0.845, 0.0731]], "relaxed_in": "r²SCAN", "starting_structure": "a calculated one from the Alexandria database"}, "ground_state": {"method": "r²SCAN", "program": "our DFT code", "energy_above_hull_meV_per_atom": 13, "magnetic_order": "ferromagnetic", "kind_of_order_is_decided_in_this_method": false}, "notes_on_the_results": {"notes": ["The remaining notes are on the crystal's structure and ground state.", "The magnetic order is undecided, since the lowest states are too close to rank with confidence.", "The gap depends on the order: in r²SCAN and on the same k-points, another state, with opposed spins and no net moment, has a gap that is 0.09 eV wider."]}, "run_times": {"this_property": ["Our DFT code, r²SCAN single point with Bader charges (15 atoms, 128 k-points, spin-polarised): 74 s on 16 vCPUs (Intel Xeon)."]}}